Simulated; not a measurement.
{"formula": "CuSbS2", "space_group": "Pnma", "property": "the electronic and static permittivities, Born charges and optical vibrations at Γ", "method": {"name": "the dielectric response, starting from the crystal as relaxed in PBE+D3", "program": "our DFT code", "run_in": "PBE+D3", "as_run": ["Our DFT code calculated the response to a field and the vibrations at Γ by perturbation theory in PBE+D3, for the relaxed crystal. The k-mesh may be coarse for the vibrations. It wasn't refined further, since a small error in their forces would change the static permittivity by under 4%."], "by_quantity": ["birefringence: PBE+D3, of the electrons alone, at long wavelengths; in size", "refractive index: PBE+D3, of the electrons alone, at long wavelengths"], "in_general": "Perturbation theory gives the electronic permittivity and, except in most magnets, the Born charges. Where it can't take the ground state's functional, another stands in. Harmonic vibrations give the ions' part. Against measurements, r²SCAN's electronic permittivity was typically 5% off (HSE06's 2%), at worst 31% high or 66% low, and the top frequency 3%. Across 120 crystals, r²SCAN's static permittivity was typically 4% off below 20, and 21% above. Our DFT code gives the electrons' response and force constants. A repeat uses VASP. Our own scripts take slopes where runs give only forces or Berry phases, impose symmetry and sum rules, find the modes, and apply Gonze and Lee's formulas.", "caveats": ["In our tests r²SCAN's ε∞ was 7% above measurement in GaAs, but 29% in Cu₂O, whose band edge has d states."]}, "caution": "Some of these results are doubtful; see the notes after them.", "structure": {"cell": {"a": 6.022, "b": 3.767, "c": 14.192}, "sites": [["Cu", "4c", 0.2476, 0.25, 0.1725], ["Sb", "4c", 0.2781, 0.25, 0.9415], ["S", "4c", 0.1241, 0.25, 0.3232], ["S", "4c", 0.3762, 0.25, 0.596]], "relaxed_in": "PBE+D3", "starting_structure": "a measured one from the Crystallography Open Database"}, "values": {"electronic_permittivity": 14.9, "static_permittivity": 28.9, "refractive_index": 3.86, "birefringence": 0.196, "lowest_optical_vibration_at_Γ_in_cm⁻¹": 29, "highest_vibration_at_Γ_without_the_longitudinal_shift_in_cm⁻¹": 347, "highest_vibration_at_Γ_with_the_longitudinal_shift_in_cm⁻¹": 347}, "notes_on_the_results": {"notes": ["Our DFT code calculated the response to a field and the vibrations at Γ by perturbation theory in PBE+D3, for the relaxed crystal. The k-mesh may be coarse for the vibrations. It wasn't refined further, since a small error in their forces would change the static permittivity by under 4%.", "Electronic permittivity ε∞, with the ions held: 14.25 along a, 15.77 along b and 14.68 along c, with a mean of 14.90. Well below the gap and above the vibrations, the mean gives a refractive index of 3.860, and the birefringence is 0.196. In PBE+D3, whose gaps are usually too narrow, the least direct gap is only 0.98 eV, so the index and the figures that follow from it may be too large. In our tests r²SCAN's ε∞ was 7% above measurement in GaAs, but 29% in Cu₂O, whose band edge has d states.", "Born charges in e, as means over directions: Cu +0.63 (principal values +0.47, +0.63 and +0.81), Sb +3.84 (principal values +1.98, +4.14 and +5.41), S1 −2.03 (principal values −3.70, −1.63 and −0.75), S2 −2.45 (principal values −2.91, −2.52 and −1.91).", "Static permittivity, with the ions free and the cell held: 17.8 along a, 49.5 along b and 19.5 along c, with a mean of 28.9. Of the 14.0 that the ions add to the mean, 7.43 comes from the vibration at 58 cm⁻¹ (kinetic energy 47% Cu, 41% Sb and 13% S), 3.83 from that at 200 cm⁻¹ (75% S and 16% Cu) and 1.32 from that at 182 cm⁻¹ (74% S and 25% Sb). The polar vibrations' mean frequency, weighted by what each adds and taken over inverse squares, is 77 cm⁻¹.", "Optical vibrations at Γ, without the longitudinal shift, run from 29 to 347 cm⁻¹, and number 45. The lowest one's kinetic energy is 78% Sb and 15% S, and the highest one's 87% S. With the field that a long polar wave brings, the highest frequency in any direction is 347 cm⁻¹."], "on_the_method": {"caveats": ["In PBE+D3, whose gaps are usually too narrow, the least direct gap is only 0.98 eV, so the index and the figures that follow from it may be too large."]}}, "run_times": {"this_calculation": ["Our DFT code, PBE+D3 DFPT Γ-point phonons, permittivity and Born charges with their ground state (16 atoms, 80 k-points, 448-point k-mesh for the field's response in a reduced basis): 4.2 min on 16 vCPUs (AMD EPYC)."]}}